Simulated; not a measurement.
{"formula": "Mg2Al2S5", "space_group": "P-3m1", "property": "point defect", "of": {"defect": "Li on Mg's site"}, "method": {"name": "HSE06 supercell at one k-point, with the atoms held where r²SCAN+rVV10 left them after a search in PBEsol, and corrected for its size", "program": "VASP 6.6.1, with our DFT code for the band gap and the permittivities, and pydefect 0.10.1 for the correction", "known_error": "Only two deep acceptors' levels were checked, which were 0.06 and 0.13 eV deeper than measured; it binds localised holes less deeply than our study in r²SCAN, by up to 2 eV in the widest gaps."}, "notes": ["Charges from +1 to −1 were calculated, in a supercell of 63 atoms whose images lie 9.7 Å apart. There, at one mean-value k-point, away from Γ, VASP relaxed ten defect structures with PBEsol, and then, with r²SCAN+rVV10, the best at each charge that the defect held. A relaxation stops, often at its first step in the second functional, once it is predicted to gain under 4 meV more in the first or 8 meV in the second, and that gain is counted. One that runs out of steps may have up to 50 meV left. The size correction (after Kumagai and Oba) uses a static permittivity of 6.6 to 9.6 by axis.", "This Li has no valence electron left to give once the defect's charge is −1, so at +1 the further holes are on the host's atoms. Only the nearest neighbours are listed, so longer bonds may be left out.", "The remaining notes are on the crystal's structure and ground state.", "The gap in r²SCAN+rVV10 is typically 20 to 30% too narrow, by our tests."], "caution": "Some of these results are doubtful; see the notes after them.", "structure": {"cell": {"a": 3.683, "c": 15.205}, "sites": [["Mg", "2d", "1/3", "2/3", 0.0992], ["Al", "2d", "1/3", "2/3", 0.6692], ["S", "1a", 0, 0, 0], ["S", "2d", "1/3", "2/3", 0.3934], ["S", "2d", "1/3", "2/3", 0.811]], "relaxed_in": "r²SCAN+rVV10", "starting_structure": "a calculated one, made by putting other elements into a structure from the Materials Project or the Crystallography Open Database and relaxing it with the learned potential PET-OMat"}, "values": {"host_band_gap_eV": 2.94, "stable_charges": null, "transition_levels": [{"charges": "+1/-1", "above_valence_band_eV": null, "below_conduction_band_eV": null}]}, "ground_state": {"method": "r²SCAN+rVV10", "program": "our DFT code", "energy_above_hull_meV_per_atom": 29, "magnetic_order": "none"}, "notes_on_the_results": {"notes": ["VASP then ran HSE06 on four of the defect's structures and on the perfect cell, with the atoms held. Those are the states that were stable in r²SCAN or might become so, and the hybrid hasn't tested any other charge. The valence-band top is the perfect cell's highest level, moved by r²SCAN's step from its k-point to the true top, and the gap of 2.9 eV is HSE06's by our DFT code.", "As the Fermi level rises through the gap, the defect's charge seems to go from +1 to −1. (+1/−1) isn't settled: at a charge of 0, the study in r²SCAN, with self-interaction taken out, traps its hole, and the hybrid binds it less than that study does, and by under 0.6 eV if at all, on a structure from that study. Whatever that state's energy, the charges +1 and −1 cross 0.44 eV above the valence-band top and 2.49 eV below the conduction-band bottom, so the acceptor level is at least that deep. The charge of +1 may not be stable at all, since the state at a charge of 0 may lie lower.", "Counting from the valence-band top, the study from r²SCAN+rVV10's energies, in the same gap, has (+1/0) unsettled at 0.04 eV; (0/−1) at 0.68 eV. That study's energy at a charge of 0 isn't plain r²SCAN's, whose self-interaction tends to spread a carrier. The trapped hole's energy is taken from its orbital, as calculated in the same structure without that carrier.", "At a charge of −1, it has 6 S at 2.49 to 2.65 Å, where Mg had 6 S at 2.53 to 2.61 Å. At a charge of +1, it has 6 S at 2.40 to 2.64 Å, where Mg had 6 S at 2.53 to 2.61 Å, and lies 0.4 Å off the site, and 2 S atoms have moved 0.8 Å off their sites, and two S have formed a bond of 2.13 Å.", "With self-interaction taken out, the study in r²SCAN traps a hole 0.68 eV from the valence-band top, at a charge of 0. Methods can differ by half an eV or more on such a carrier, even on one structure.", "These further numbers aren't settled. A state at a charge of 0 isn't counted, since a carrier is bound less than in r²SCAN with its self-interaction taken out. If it is counted, then by HSE06's own states, at +1, 0 and −1, the metastable (0/−1) lies 0.33 eV above the valence-band top.", "HSE06 often makes so wide a gap too narrow, by a few tenths of an eV or, in the widest, by over 2 eV, so levels may lie further from one edge or both than is given, and one just inside the true gap may be missed."]}, "run_times": {"this_property": ["Our DFT code, r²SCAN single point, 2 runs (9 atoms): 6 s (300 k-points) and 8 s (72 k-points) on 4 vCPUs (AMD EPYC).", "Our DFT code, r²SCAN single point with band energies, 2 runs (9 atoms, 72 k-points): 7 s (bands at 26 k-points) and 11 s (bands at 74 k-points) on 4 vCPUs (AMD EPYC).", "Our DFT code, HSE06 single point with band energies (9 atoms, 72 k-points, bands at 1 k-point): 22 s on 16 vCPUs (AMD EPYC).", "Our DFT code, r²SCAN single point with band energies (9 atoms, 144 k-points, bands at 4 k-points): 6 s on 4 vCPUs (Intel Xeon 6975P-C).", "Our DFT code, r²SCAN DFPT Γ-point phonons, permittivity and Born charges with their ground state (9 atoms, 144 k-points, further k-points of its own for the field's response): 74 s on 4 vCPUs (Intel Xeon 6975P-C).", "pydefect, finite-size charge corrections, 17 runs: 2 to 4 s each on 4 vCPUs, summing to 42 s.", "Its runs, timed or not, include those on the perfect crystal, and the semilocal search for the defect's structures."]}}